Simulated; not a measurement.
{"formula": "CaCdSn", "space_group": "P-62m", "property": "Seebeck coefficient against doping and temperature", "of": {"carriers": "electrons"}, "method": {"name": "Boltzmann equation at a constant relaxation time, on r²SCAN's bands with spin–orbit coupling", "program": "The DFT code and BoltzTraP2 26.3.1", "known_error": "In our tests on six undoped semimetals at 300 K, it had the wrong sign in four, and missed the measured coefficients by 9 to 177 μV/K. In later tests with the DFT code on ScAs and WSi₂, whose bands overlap by over 1 eV, it had the right signs, and missed their small coefficients by up to 7 μV/K. Our only test on a doped crystal whose bands overlap by over 0.1 eV in r²SCAN was Cu₃SbSe₄, which is really a semiconductor, and there it missed measured coefficients by up to 340 μV/K."}, "notes": ["BoltzTraP2 interpolated the bands from 615 k-points that symmetry leaves distinct, and misses further points near the edges by about 2 meV.", "Each mass is that of one parabolic band with as many electrons and the same conductivity or Seebeck coefficient. Those are of the electrons alone, and count the undoped crystal's own among them.", "The values without an axis are for grains of all orientations side by side.", "While one sign of carrier conducts, the coefficient depends on how the relaxation time changes with energy, and not on its length. The second set of values has scattering in proportion to the density of states, which in doped crystals missed measurements by more, nearly always falling short, and sometimes had the wrong sign. Among undoped semimetals it had the measured sign in CoSi, NbP, NbAs, TaAs and ScAs, but on r²SCAN's bands not in Fe₂VAl.", "Doping only moves the Fermi level in the static crystal's bands, which is crude at 10²¹ per cm³. Phonon drag and polarons are left out, and whether the crystal can be so doped or so heated isn't calculated.", "The remaining notes are on the crystal's structure and ground state.", "A real form can lie above another if it is made at high pressure or temperature. DFT can also misrank two forms, as r²SCAN puts rutile above anatase, and hcp Co above bcc."], "caution": "Some of these results are doubtful; see the notes after them.", "structure": {"cell": {"a": 7.664, "c": 4.686}, "sites": [["Ca", "3f", 0.4251, 0, 0], ["Cd", "3g", 0.7478, 0, 0.5], ["Sn", "1a", 0, 0, 0], ["Sn", "2d", "1/3", "2/3", 0.5]], "relaxed_in": "r²SCAN", "starting_structure": "a calculated one from the Materials Project"}, "values": {"net_doping_per_cm3": [1e+18, 1e+19, 1e+20, 1e+21], "seebeck_coefficient_microvolt_per_K": {"300 K": [-69, -69, -65, -25], "600 K": [-79, -79, -83, -53], "900 K": [-76, -77, -85, -72]}, "seebeck_coefficient_with_scattering_by_density_of_states_microvolt_per_K": {"300 K": [19, 17, -9, -8], "600 K": [6, 6, -3, -23], "900 K": [-1, -1, -6, -26]}, "seebeck_coefficient_by_axis_microvolt_per_K": {"a": {"300 K": [-87, -86, -76, -21], "600 K": [-101, -101, -99, -45], "900 K": [-97, -98, -101, -63]}, "c": {"300 K": [-22, -23, -31, -40], "600 K": [-26, -28, -42, -79], "900 K": [-30, -32, -47, -99]}}, "conductivity_over_relaxation_time_1e18_per_ohm_m_s": {"300 K": [33, 34, 41, 100], "600 K": [37, 37, 43, 99], "900 K": [42, 43, 47, 96]}, "conductivity_over_relaxation_time_by_axis_1e18_per_ohm_m_s": {"a": {"300 K": [36, 37, 46, 120], "600 K": [39, 39, 47, 110], "900 K": [44, 44, 49, 100]}, "c": {"300 K": [28, 28, 30, 67], "600 K": [33, 33, 34, 73], "900 K": [40, 40, 41, 79]}}, "undoped_seebeck_coefficient_microvolt_per_K": {"300 K": -69, "600 K": -79, "900 K": -76}, "undoped_seebeck_coefficient_with_scattering_by_density_of_states_microvolt_per_K": {"300 K": 20, "600 K": 6, "900 K": -1}, "undoped_seebeck_coefficient_by_axis_microvolt_per_K": {"a": {"300 K": -87, "600 K": -101, "900 K": -97}, "c": {"300 K": -22, "600 K": -26, "900 K": -30}}, "undoped_conductivity_over_relaxation_time_1e18_per_ohm_m_s": {"300 K": 33, "600 K": 37, "900 K": 42}, "undoped_conductivity_over_relaxation_time_by_axis_1e18_per_ohm_m_s": {"a": {"300 K": 36, "600 K": 39, "900 K": 44}, "c": {"300 K": 28, "600 K": 33, "900 K": 40}}, "undoped_carriers_of_each_sign_per_cm3": {"300 K": 1.7e+20, "600 K": 2e+20, "900 K": 2.5e+20}, "fermi_level_above_the_conduction_band_bottom_eV": {"300 K": [0.04, 0.04, 0.06, 0.22], "600 K": [0.02, 0.02, 0.04, 0.21], "900 K": [0.0, 0.0, 0.03, 0.2]}, "conductivity_mass_in_electron_masses": {"300 K": [0.26, 0.26, 0.26, 0.31], "600 K": [0.27, 0.27, 0.28, 0.32], "900 K": [0.3, 0.3, 0.3, 0.34]}, "seebeck_mass_in_electron_masses": {"300 K": [1.7, 1.7, 1.6, 1.1], "600 K": [1.4, 1.4, 1.4, 1.1], "900 K": [1.3, 1.3, 1.3, 1.1]}, "highest_power_factor_over_relaxation_time_1e10_W_per_m_K2_s": {"300 K": 17, "600 K": 35, "900 K": 53}, "doping_at_that_power_factor_per_cm3": {"300 K": 1e+20, "600 K": 4e+20, "900 K": 7e+20}, "seebeck_coefficient_at_that_power_factor_microvolt_per_K": {"300 K": -64, "600 K": -77, "900 K": -83}, "overlap_of_these_bands_eV": 0.27}, "ground_state": {"method": "r²SCAN", "program": "dft", "energy_above_hull_meV_per_atom": 14, "magnetic_order": "none"}, "notes_on_the_results": {"notes": ["The undoped crystal's own electrons and holes change the coefficient by 10 μV/K or more up to 10²⁰ per cm³ at 300 K, up to 10²¹ at 600 K and up to 10²¹ at 900 K, and the second set's often at heavier doping and lower temperature too. Those values hang on the overlap, and on giving electrons and holes the same relaxation time. r²SCAN can close a real gap. HSE06 gives these bands no gap.", "The bands have an overlap of 0.27 eV, against an overlap of 0.21 eV without spin–orbit coupling. A narrow gap or an overlap can change much with the method, and these results with it.", "Within 0.3 eV of their bottom, the conduction bands have minima at a point near k = (0.2, 0.2, 0.44) (6 valleys, in one spin–orbit branch), at a point near k = (0.2, 0.2, 0.5) (6 valleys, in one spin–orbit branch, 0.01 eV higher), at K (2 valleys, 0.01 eV higher), at a point near k = (0.15, 0.02, 0) (one valley, in one spin–orbit branch, 0.27 eV higher) and further off at other points. Here k is in the reciprocal axes of the conventional cell. Valleys with a barrier of under 15 meV between them count as one. Where the coupling parts the spins, a valley that is named for a point may lie beside it.", "If the real crystal has a gap, even HSE06 may leave it too narrow or closed, since the structure was relaxed without one, which can move the bonds that set it.", "The undoped values hang on the overlap, and the coefficient above all on the assumption that electrons and holes have the same relaxation time. At 300 and 600 K the two sets disagree even in its sign, so the bands alone don't settle it.", "The highest power factor is sought among the dopings of 10¹⁷ to 10²¹ per cm³ that give the coefficient the carriers' own sign, and leave the Fermi level within 0.5 eV of the overlap. At 300, 600 and 900 K its coefficient is under 100 μV/K in size, so the carriers' own conduction of heat would leave a poor thermoelectric.", "The remaining notes are on the crystal's structure and ground state.", "The crystal lies 14 meV per atom above another structure of this formula, one built by analogy with a form of CaHgSn, in space group P6_3mc."]}, "run_times": {"this_property": ["r²SCAN+SOC single point with band energies, 4 runs (9 atoms, 324 k-points): from 26 s (bands at 25 k-points) to 2.1 min (bands at 244 k-points) on 16 vCPUs (AMD EPYC), summing to 5.5 min.", "BoltzTraP2, band interpolation and Boltzmann transport (9 atoms, 18 bands, 615 irreducible k-points): 20 s on 4 vCPUs (AMD EPYC).", "BoltzTraP2, band interpolation and search for valleys (9 atoms, 18 bands, 615 irreducible k-points): 15 s on 4 vCPUs (AMD EPYC).", "Together these used 91 vCPU-minutes."]}}